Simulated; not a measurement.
{"formula": "BaCaCuF7", "space_group": "P2_1/c", "property": "magnetic ground state among collinear orders", "method": {"name": "r²SCAN", "program": "dft", "known_error": "On insulators without a U in our tests, it told rightly whether a magnet has a net moment or is an antiferromagnet in 124 of 135, missed measured ordered moments by 0.4 μB on average, and gave an order to 9 of 22 that really have none. Its competing phases and elements may have used any of our builds. Put on one zero, their energies agreed within 0.13 meV per atom in nine of ten, but about one magnetic run in fifty ended in another state."}, "notes": ["The moments are spins alone, and a site's is that within a sphere whose radius is about 0.4 of its atom's shortest bond.", "A label such as F1 counts that element's sites, in the structure's order."], "caution": "Some of these results are doubtful; see the notes after them.", "values": {"magnetic_order": "antiferromagnetic", "kind_of_order_is_decided_in_this_method": true, "net_moment_μB_per_formula_unit": 0.0, "site_moments_μB": {"Cu": [1.21, -1.21], "F1": [0.13, -0.13], "F3": [0.12, -0.12], "F4": [0.14, -0.14], "F5": [0.12, -0.12], "F6": [0.12, -0.12], "F7": [0.12, -0.12]}, "list_of_orders": [{"order": "the ground state's order (spins opposed in none of the Cu–Cu pairs at 5.12 Å and 1/3 at 5.48 Å)", "energy_meV_per_magnetic_atom": -1.4}, {"order": "spins opposed in none of the Cu–Cu pairs at 5.12 Å and all at 5.48 Å", "energy_meV_per_magnetic_atom": -1.0}, {"order": "spins opposed in none of the Cu–Cu pairs at 5.12 Å and 2/3 at 5.48 Å", "energy_meV_per_magnetic_atom": -0.7}, {"order": "spins opposed in half of the Cu–Cu pairs at 5.12 Å and 1/3 at 5.48 Å", "energy_meV_per_magnetic_atom": -0.7}, {"order": "spins opposed in all of the Cu–Cu pairs at 5.12 Å and 1/3 at 5.48 Å", "energy_meV_per_magnetic_atom": -0.5}, {"order": "parallel spins", "energy_meV_per_magnetic_atom": 0}]}, "structure": {"cell": {"a": 5.484, "b": 10.86, "c": 9.375, "beta": 92.14}, "sites": [["Ba", "4e", 0.232, 0.1529, 0.4805], ["Ca", "4e", 0.2251, 0.5768, 0.3619], ["Cu", "4e", 0.3085, 0.655, 0.6972], ["F", "4e", 0.0305, 0.732, 0.7736], ["F", "4e", 0.1123, 0.5266, 0.1438], ["F", "4e", 0.1426, -0.0213, 0.1086], ["F", "4e", 0.2291, 0.7406, 0.5273], ["F", "4e", 0.4136, 0.1048, 0.9058], ["F", "4e", 0.3998, 0.5563, 0.8532], ["F", "4e", 0.5036, 0.7126, 0.2717]], "relaxed_in": "r²SCAN", "starting_structure": "a calculated one from the Materials Project"}, "ground_state": {"method": "r²SCAN", "program": "dft", "energy_above_hull_meV_per_atom": 16}, "notes_on_the_results": {"notes": ["By their coarse meshes of k-points, the list's energies can be several meV off.", "The crystal's relaxation moved far from the starting structure.", "Spins are parallel out to 5.12 Å, and opposed in 1/3 of the Cu–Cu pairs at 5.48 Å and in all at 5.89 Å. The spins form alternating (100) layers, 2.1 to 3.4 Å apart.", "This is the lowest state found from 14 collinear starts. The list's distances and energies, per Cu, are from rougher runs with fewer k-points, on the structure relaxed from parallel spins. With the full k-points, and relaxed only where that promised a gain, this state lies 1.4 meV per Cu below parallel spins. Relaxing this order promised next to no gain, so its structure is the one to which the parallel start relaxed. The list leaves out further states, from −0.4 up.", "Without a U, the gap in r²SCAN of a compound with moments on an open d shell can be several times too narrow."]}}